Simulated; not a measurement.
{"formula": "CaPtZnSi2", "space_group": "I-4m2", "property": "electric field gradients and quadrupole couplings", "method": {"name": "r²SCAN", "program": "dft", "known_error": "These runs use's own PAW data, which differ from the ground state's."}, "notes": ["The gradients are for atoms at rest. Vzz is the tensor's principal value of largest size. A coupling is the size of eQVzz/h, for the isotope's tabulated quadrupole moment Q (Stone, IAEA, INDC(NDS)-0833, 2021).", "Spin–orbit coupling is left out, which can move the gradients at and beside Pt. In our tests it moved some heavy elements' by next to nothing, and Bi's in Bi₂Se₃ by over half.", "We haven't compared a gradient at Pt with measurement, so the known error doesn't cover it."], "caution": "Some of these results are doubtful; see the notes after them.", "structure": {"cell": {"a": 4.104, "c": 10.23}, "sites": [["Ca", "2a", 0, 0, 0], ["Pt", "2c", 0, 0.5, 0.25], ["Zn", "2d", 0, 0.5, 0.75], ["Si", "4e", 0, 0, 0.3849]], "relaxed_in": "r²SCAN", "starting_structure": "a calculated one from the Alexandria database"}, "values": {"sites": {"Ca": {"Vzz_1e21_V_per_m2": 0.07, "asymmetry": 0.0, "isotope": "43Ca", "quadrupole_coupling_size_MHz": 0.065, "highest_NQR_line_MHz": 0.014}, "Pt": {"Vzz_1e21_V_per_m2": -7.35, "asymmetry": 0.0, "Vzz_axis": "along c"}, "Zn": {"Vzz_1e21_V_per_m2": -1.39, "asymmetry": 0.0, "isotope": "67Zn", "quadrupole_coupling_size_MHz": 4.09, "highest_NQR_line_MHz": 1.23}, "Si": {"Vzz_1e21_V_per_m2": 0.3, "asymmetry": 0.48}}}, "ground_state": {"method": "r²SCAN", "program": "dft", "energy_above_hull_meV_per_atom": 14, "magnetic_order": "none"}, "notes_on_the_results": {"notes": ["By Löwdin's projections in the DFT code, Pt's d orbitals hold 9.08 electrons, and dxy + dx²−y² − (dxz + dyz)/2 − dz² is +0.07, with z along the axis of Vzz. These counts move charge from anions to cations, so they compare only between sites with like neighbours, and to about 0.03 electron. A positive imbalance makes Vzz more positive, but uneven p orbitals, which aren't counted, often outweigh it.", "The gradient at Pt is what is left of large parts that cancel.", "At Ca, Zn and Si, a coarser mesh of k-points may change the gradient by up to a quarter, or by 0.04 × 10²¹ V/m² where it is small."]}, "run_times": {"this_property": ["r²SCAN single point with electric field gradients (5 atoms, 4,608 k-points): 30 s on 4 vCPUs (Intel Xeon).", "r²SCAN single point with electric field gradients on a coarser k-mesh as a check (5 atoms, 2,304 k-points): 29 s on 4 vCPUs (Intel Xeon).", "r²SCAN single point (5 atoms, 972 k-points): 15 s on 4 vCPUs (AMD EPYC).", "Together these used 4.9 vCPU-minutes."]}}